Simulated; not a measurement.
{"formula": "ReO3Cl", "space_group": "P2_1/c", "property": "effective masses", "method": {"name": "r²SCAN+rVV10 without spin–orbit coupling or phonons, as the bare bands' conductivity masses, averaged over each edge's carriers at 300 K", "program": "The DFT code and BoltzTraP2 26.3.1"}, "notes": ["A carrier's mass is the harmonic mean over directions.", "The distance to the next band is the least at one k-point, among the states within 0.1 eV of the edge.", "Spin–orbit coupling on its heavy atoms can change the masses markedly.", "Coordinates of k are in the reciprocal axes of the conventional cell.", "The remaining notes are on the crystal's structure and ground state.", "In a crystal of molecules, the gap in r²SCAN+rVV10 was typically 35 to 45% narrower than by G₀W₀ in our tests."], "caution": "Some of these results are doubtful; see the notes after them.", "structure": {"cell": {"a": 5.529, "b": 8.774, "c": 8.801, "beta": 123.32}, "sites": [["Re", "4e", 0.074, 0.2255, 0.269], ["O", "4e", 0.0748, 0.1688, 0.4541], ["O", "4e", 0.1982, 0.0925, 0.8095], ["O", "4e", 0.2755, 0.7293, 0.4104], ["Cl", "4e", 0.3509, 0.0677, 0.2306]], "relaxed_in": "r²SCAN+rVV10", "starting_structure": "a calculated one from the Materials Project"}, "values": {"electron_mass_mₑ": 5.7, "electron_masses_by_direction_mₑ": {"at 9° from a": 3.5, "along b": 5.9, "at 9° from the normal to the ab plane": 14}, "electron_density_of_states_mass_mₑ": 8.1, "effective_density_of_conduction_states_at_300_K_per_cm3": 5.8e+20, "conduction_bottom_at": "near k = (0.06, 0, −0.31)", "distance_to_the_next_conduction_band_eV": 0.0, "hole_mass_mₑ": 5.4, "hole_masses_by_direction_mₑ": {"at 3° from the normal to the ab plane": 3.7, "along b": 5.2, "at 3° from a": 11}, "hole_density_of_states_mass_mₑ": 5.2, "effective_density_of_valence_states_at_300_K_per_cm3": 3e+20, "valence_top_at": "zone-boundary point k = (0.5, 0, 0)", "distance_to_the_next_valence_band_eV": 0.0}, "ground_state": {"method": "r²SCAN+rVV10", "program": "dft", "energy_above_hull_meV_per_atom": 0, "magnetic_order": "none"}, "notes_on_the_results": {"notes": ["With spin–orbit coupling the conduction bottom is at Γ, so the electrons' masses may differ from these."], "on_the_method": {"known_error": "We have no test on crystals of molecules or on bands as narrow as its electrons' and holes', whose masses depend strongly on the functional, and whose real carriers often hop as small polarons."}}, "run_times": {"this_property": ["r²SCAN+rVV10 single point with band energies, 5 runs (20 atoms, 24 k-points): from 5 s (bands at 53 k-points) to 45 s (bands at 320 k-points) on 16 vCPUs, summing to 2.3 min.", "r²SCAN+rVV10 single point with band energies (20 atoms, 24 k-points, bands at 1 k-point): 15 s on 4 vCPUs (Intel Xeon).", "BoltzTraP2, band interpolation and Boltzmann transport (20 atoms, 17 bands, 449 irreducible k-points): 11 s on 4 vCPUs (AMD EPYC).", "Together these used 38 vCPU-minutes."]}}